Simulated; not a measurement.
{"formula": "Th6BCl15", "space_group": "Im-3m", "property": "electric field gradients and quadrupole couplings", "method": {"name": "r²SCAN+rVV10", "program": "dft", "known_error": "In our tests on 74 crystals, none a known magnet or with a U, 83 quadrupole couplings lay typically 10% from the measured ones, but small ones can be far off, and in four salts with nearly degenerate d orbitals Fe's Mössbauer splittings were mostly 1.6 to 3 times too large."}, "notes": ["The gradients are for atoms at rest. Vzz is the tensor's principal value of largest size. A coupling is the size of eQVzz/h, for the isotope's tabulated quadrupole moment Q (Stone, IAEA, INDC(NDS)-0833, 2021). A site's number counts its element's sites in the structure's order.", "Spin–orbit coupling is left out, which can move the gradients at and beside Th. In our tests it moved some heavy elements' by next to nothing, and Bi's in Bi₂Se₃ by over half.", "We haven't compared a gradient at Th with measurement, so the known error doesn't cover it.", "The gradients are those of the magnetic state, whose order, uneven filling of the orbitals or slight distortion can give a site a gradient or an asymmetry that the structure's symmetry forbids. Where it makes a site's atoms differ, the largest is given. An NQR line leaves out the hyperfine field of that order, which would split it.", "The remaining notes are on the crystal's structure and ground state.", "Without a U, r²SCAN+rVV10 can turn an insulating oxide or halide with moments into a metal.", "r²SCAN+rVV10 can give a metal moments that are too large, or that the real one lacks, and can choose the wrong order."], "caution": "Some of these results are doubtful; see the notes after them.", "structure": {"cell": {"a": 10.954}, "sites": [["Th", "12e", 0.2442, 0, 0], ["B", "2a", 0, 0, 0], ["Cl", "6b", 0, 0.5, 0.5], ["Cl", "24h", 0, 0.2535, 0.2535]], "relaxed_in": "r²SCAN+rVV10", "starting_structure": "a calculated one from the Alexandria database"}, "values": {"sites": {"Th": {"Vzz_1e21_V_per_m2": -15.8, "asymmetry": 0.0, "isotope": "229Th", "quadrupole_coupling_size_MHz": 1189, "highest_NQR_line_MHz": 357}, "B": {"Vzz_1e21_V_per_m2": 0.0}, "Cl1": {"Vzz_1e21_V_per_m2": 6.14, "asymmetry": 0.0, "Vzz_axis": "along ⟨100⟩ (towards a neighbouring Th)", "isotope": "35Cl", "quadrupole_coupling_size_MHz": 12.1, "highest_NQR_line_MHz": 6.06}, "Cl2": {"Vzz_1e21_V_per_m2": -2.57, "asymmetry": 0.05, "Vzz_axis": "along ⟨100⟩", "isotope": "35Cl", "quadrupole_coupling_size_MHz": 5.07, "highest_NQR_line_MHz": 2.54}}}, "ground_state": {"method": "r²SCAN+rVV10", "program": "dft", "energy_above_hull_meV_per_atom": 21, "magnetic_order": "ferromagnetic", "kind_of_order_is_decided_in_this_method": false}, "notes_on_the_results": {"notes": ["By Löwdin's projections, Cl1's p orbital along the axis of Vzz holds 1.69 electrons, and the two across it 1.86 each on average; Cl2's p orbital along the axis of Vzz holds 1.83 electrons, and the two across it 1.76 each on average. These counts move charge from anions to cations, so they compare only between sites with like neighbours, and to about 0.03 electron. In our tests an imbalance of under 0.2 electron followed the gradient poorly.", "At Th, a coarser mesh of k-points may change the gradient by up to a quarter, or by 0.04 × 10²¹ V/m² where it is small.", "The remaining notes are on the crystal's structure and ground state.", "The magnetic order is undecided, since the lowest states are too close to rank with confidence.", "The ground state's Fermi level lies about 0.1 eV above a gap of about 0.4 eV, with 1 electron between them for every 22 atoms, and about 0.2 eV below a gap of about 0.3 eV, with 2 holes between them for every 22 atoms."]}, "run_times": {"this_property": ["r²SCAN+rVV10 single point with electric field gradients, 2 runs (22 atoms, spin-polarised): 55 s (6×6×6 k-mesh) and 80 s (7×7×7 k-mesh) on 16 vCPUs (Intel Xeon).", "r²SCAN+rVV10 single point (22 atoms, 6×6×6 k-mesh, spin-polarised): 62 s on 16 vCPUs (Intel Xeon).", "Together these used 53 vCPU-minutes."]}}